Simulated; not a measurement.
{"property": "binding energies and charge levels of a defect pair", "host": "wurtzite ZnO", "formula": "ZnO", "space_group": "P6_3mc", "defect": "Ag on a site of Zn next to N on a site of O", "symbol": "Ag_Zn–N_O", "method": "The defects' values and the gaps are calculated by DFT, and not measured. The main ones are the hybrid HSE06's, with PBE0's and r²SCAN's beside them where those were obtained. The program is the DFT code, a plane-wave PAW code, at 420 eV, with one mean-value k-point in each supercell. In every functional the cell is held at r²SCAN's lattice, and the host's sites and the distances between them are r²SCAN's. At each charge r²SCAN relaxed many starts in the small cell (sites, bonds made or broken, spins and random moves), and the best of those in the main cell. HSE06 then relaxed the best few at the charges that might be stable, with further starts where a carrier might settle on one atom. PBE0, whose gap is wider, relaxed HSE06's lowest states again. Charged cells have Kumagai and Oba's correction (Phys. Rev. B 89, 195205), by our own code, with the static permittivity. Band edges are the perfect crystal's in the same functional, a hybrid's from a coarse mesh plus r²SCAN's change to a fine one, and they aren't shifted to the measured gap. As a check of the size, r²SCAN's lowest structures were relaxed again in the large cell. There is no spin–orbit coupling, dispersion term or vibrational energy. Each run's spin is collinear and fixed. Open shells with no net spin were tried only on dangling bonds in a covalent crystal, or where some moments had turned over by themselves. Holes on separate anions were mostly tried only with parallel spins, so their net spin is undecided.", "known_error": "Against 60 measured levels of pairs, most of them in Si and none a deep one in an oxide, this method's HSE06 missed by 0.09 eV on average and by at most 0.42, so close levels or spins may be in the wrong order, and 14 of the 60 came out metastable or at or beyond a band's edge. Against 18 measured binding energies HSE06 missed by 0.21 eV on average and by at most 0.74, nearly always binding too strongly. Other functionals' values weren't checked against measurements. Levels in wide-gap oxides and nitrides are probably less sure, since they move with the share of exact exchange. The large cell moved about 95% of r²SCAN's levels and bindings by 0.09 eV or less, though it tends to move a layered host's further. Searching 61 defects again, with three times the random moves, found a lower state in HSE06 for 5 of them, by 0.2 to 0.5 eV, and at 7 of 183 stable charges.", "definitions": "The two parts are nearest neighbours of their kinds of site, and an interstitial lies beside its partner or on an atom beside it. A binding energy is the separate parts' energy less the pair's, so it's positive where they attract. At a fixed charge the parts share it in the cheapest way that their counted states allow, which may leave a hole (h⁺) or an electron (e⁻) to the crystal. At a given Fermi level each has its own stable charge, and electrons come and go at that level. A neutral defect is the lowest of its neutral state and its charged ones with their carriers given to the crystal, at the band's edge or self-trapped. Each charge has the lowest sites, shape and spin that were found for it, so a level may join states on unlike sites. Levels are thermodynamic. Stable charges, structures and unlabelled values are HSE06's. A level at or just beyond an edge is of a localised state, and may lie inside the real gap, above all where HSE06's is too narrow. Another functional's values are for the same charges, from its own valence band, and may lie outside its own gap. They're left out where no such state was obtained in it, or its lowest isn't counted. A state isn't counted if a carrier has over 30% of its weight spread on the far half of the atoms, so shallow, hydrogen-like levels are missing, and such a donor or acceptor shows as charged across the gap. Nor is one in which the host breaks down at an extreme charge, by joining its anions with more holes than the parts bring or by further atoms leaving their sites, though most that have a milder charge's shape do count, as do most pairs with v_O at +2. Such states weren't searched in full. A state's energy is its cell's less the perfect cell's, with its electrons exchanged at the valence band's top and no reservoir for its atoms. Its nearest atoms are in Å from its middle. An atom's moment is the spin in its share of the cell, which can be a neighbour's dangling bond's. A small v is a vacancy.", "notes_with_values_in_HSE06_unless_they_name_another_method": ["Some of these results are doubtful; see the notes after them."], "band_gap_eV": {"HSE06": 2.53, "PBE0": 3.21, "r2SCAN": 1.24}, "binding_energies": {"at_fixed_charge": [{"reaction": "Ag_Zn(0) + N_O(+3) → Ag_Zn–N_O(+3)", "binding_eV": {"HSE06": 1.57, "PBE0": 1.56, "r2SCAN": 1.65, "r2SCAN_in_the_large_cell": 1.64}}, {"reaction": "Ag_Zn(0) + N_O(+2) → Ag_Zn–N_O(+2)", "binding_eV": {"HSE06": 2.09, "PBE0": 2.1}}, {"reaction": "Ag_Zn(0) + N_O(0) → Ag_Zn–N_O(0)", "binding_eV": {"HSE06": 0.87, "PBE0": 0.87, "r2SCAN": 0.8, "r2SCAN_in_the_large_cell": 0.78}}, {"reaction": "Ag_Zn(-1) + N_O(0) → Ag_Zn–N_O(-1)", "binding_eV": {"HSE06": 0.74, "PBE0": 0.73, "r2SCAN": 0.63, "r2SCAN_in_the_large_cell": 0.64}}], "by_fermi_level_in_HSE06": [{"fermi_level": "the valence band's top", "reaction": "Ag_Zn(+1) + N_O(+3) + e⁻ → Ag_Zn–N_O(+3)", "binding_eV": {"HSE06": 1.29}}, {"fermi_level": "mid-gap", "reaction": "Ag_Zn(-1) + N_O(0) → Ag_Zn–N_O(0) + e⁻", "binding_eV": {"HSE06": 0.75}}, {"fermi_level": "the conduction band's bottom", "reaction": "Ag_Zn(-1) + N_O(-1) → Ag_Zn–N_O(-1) + e⁻", "binding_eV": {"HSE06": -0.4}}], "between_neutral_defects_in_HSE06": {"binding_eV": {"HSE06": 0.87}, "with_their_carriers_in_the_crystal": []}}, "stable_charges_in_HSE06": [3, 2, 0, -1], "charge_transition_levels": [{"transition": "(+3/+2)", "above_valence_band_eV": {"HSE06": 0.27, "PBE0": 0.62, "r2SCAN": -0.45, "r2SCAN_in_the_large_cell": -0.46}, "below_conduction_band_in_HSE06_eV": 2.26}, {"transition": "(+2/0)", "above_valence_band_eV": {"HSE06": 0.95, "PBE0": 1.33, "r2SCAN": -0.18, "r2SCAN_in_the_large_cell": -0.18}, "below_conduction_band_in_HSE06_eV": 1.58}, {"transition": "(0/-1)", "above_valence_band_eV": {"HSE06": 1.27, "PBE0": 1.63, "r2SCAN": 0.66, "r2SCAN_in_the_large_cell": 0.64}, "below_conduction_band_in_HSE06_eV": 1.26}], "levels_of_metastable_charges_between": [{"transition": "(+2/+1)", "above_valence_band_eV": {"HSE06": 1.29, "r2SCAN": -0.4}, "below_conduction_band_in_HSE06_eV": 1.24}, {"transition": "(+1/0)", "above_valence_band_eV": {"HSE06": 0.62, "r2SCAN": 0.04}, "below_conduction_band_in_HSE06_eV": 1.92}], "levels_at_or_just_beyond_an_edge_in_HSE06": [{"transition": "(-1/-2)", "above_valence_band_eV": {"HSE06": 2.73, "PBE0": 3.11, "r2SCAN": 1.85, "r2SCAN_in_the_large_cell": 1.84}, "below_conduction_band_in_HSE06_eV": -0.2, "below_conduction_band_in_PBE0_eV": 0.1}], "parts_alone": {"Ag_Zn": {"stable_charges_in_HSE06": [1, 0, -1], "charge_transition_levels": [{"transition": "(+1/0)", "above_valence_band_eV": {"HSE06": 0.28, "PBE0": 0.62, "r2SCAN": -0.09, "r2SCAN_in_the_large_cell": -0.07}, "below_conduction_band_in_HSE06_eV": 2.25}, {"transition": "(0/-1)", "above_valence_band_eV": {"HSE06": 1.14, "PBE0": 1.5, "r2SCAN": 0.49, "r2SCAN_in_the_large_cell": 0.5}, "below_conduction_band_in_HSE06_eV": 1.39}]}, "N_O": {"stable_charges_in_HSE06": [3, 0, -1], "charge_transition_levels": [{"transition": "(+3/0)", "above_valence_band_eV": {"HSE06": 0.49, "PBE0": 0.86, "r2SCAN": -0.55, "r2SCAN_in_the_large_cell": -0.56}, "below_conduction_band_in_HSE06_eV": 2.04}, {"transition": "(0/-1)", "above_valence_band_eV": {"HSE06": 1.39, "PBE0": 1.76, "r2SCAN": 0.65, "r2SCAN_in_the_large_cell": 0.64}, "below_conduction_band_in_HSE06_eV": 1.14}], "levels_of_metastable_charges_between": [{"transition": "(+3/+2)", "above_valence_band_eV": {"HSE06": 0.79, "PBE0": 1.16}, "below_conduction_band_in_HSE06_eV": 1.74}, {"transition": "(+2/+1)", "above_valence_band_eV": {"HSE06": 0.33, "PBE0": 0.7}, "below_conduction_band_in_HSE06_eV": 2.2}, {"transition": "(+1/0)", "above_valence_band_eV": {"HSE06": 0.35, "PBE0": 0.72, "r2SCAN": -0.1, "r2SCAN_in_the_large_cell": -0.1}, "below_conduction_band_in_HSE06_eV": 2.18}]}}, "states": [{"method": "HSE06", "charge": 6, "stable_for_fermi_levels_eV": null, "net_spin_μB": 0, "structure": "One O lies 0.86 Å from a 4-fold site of Zn, with 1 N at 1.23 Å, 2 O at 2.15 Å and 1 Ag at 2.45 Å. One Ag lies between the sites, with 5 O at 2.45 to 2.58 Å and 6 Zn at 2.55 to 3.11 Å. One N lies 0.43 Å from a 4-fold site of Zn, with 3 O at 1.23 to 1.26 Å. A 4-fold site of O is empty, 1.30 Å from the O, 1.16 Å from the Ag and 2.17 Å from the N. A 4-fold site of O is empty, 1.99 Å from the O, 4.30 Å from the Ag and 2.32 Å from the N. The two empty sites are 3.21 Å apart. Of the host's other atoms, these have drawn together: Zn–Zn from 3.21 to 2.68 Å, Zn–O from 3.23 to 2.12 Å and Zn–Zn from 3.21 to 2.69 Å. Of the host's other atoms, these have drawn apart: O–Zn from 1.97 to 2.68 Å and Zn–O from 1.97 to 2.61 Å.", "energy_eV": {"HSE06": -4086.985}, "of_which_Kumagai_Oba_correction_eV": 6.369}, {"method": "HSE06", "charge": 5, "stable_for_fermi_levels_eV": null, "net_spin_μB": 1, "structure": "One O lies between the sites, with 1 N at 1.25 Å, 1 O at 2.06 Å, 1 Ag at 2.12 Å and 1 Zn at 2.21 Å. One Ag lies on a 4-fold site of Zn, with 3 O at 1.99 to 2.12 Å. One N lies between the sites, with 2 O at 1.22 to 1.25 Å and 1 Zn at 2.19 Å. A 4-fold site of O is empty, 2.24 Å from the O, 2.07 Å from the Ag and 2.15 Å from the N. A 4-fold site of O is empty, 1.48 Å from the O, 2.00 Å from the Ag and 2.72 Å from the N. The two empty sites are 3.21 Å apart. Of the host's other atoms, these have drawn together: O–Zn from 3.23 to 2.15 Å. Of the host's other atoms, these have drawn apart: Zn–O from 1.98 to 2.92 Å. Its largest moments, in μB, are 0.34 on Ag, 0.32 on O and 0.21 on O.", "energy_eV": {"HSE06": -4086.05}, "of_which_Kumagai_Oba_correction_eV": 4.658}, {"method": "HSE06", "charge": 4, "stable_for_fermi_levels_eV": null, "net_spin_μB": 0, "structure": "One O lies between the sites, with 1 N at 1.24 Å, 1 O at 2.10 Å, 2 Zn at 2.11 to 2.53 Å and 1 Ag at 2.59 Å. One Ag lies 0.42 Å from a 4-fold site of Zn, with 3 O at 2.08 to 2.59 Å. One N lies between the sites, with 2 O at 1.23 to 1.24 Å and 1 Zn at 2.07 Å. A 4-fold site of O is empty, 2.75 Å from the O, 2.09 Å from the Ag and 2.42 Å from the N. A 4-fold site of O is empty, 1.03 Å from the O, 2.34 Å from the Ag and 2.25 Å from the N. The two empty sites are 3.21 Å apart. Of the host's other atoms, these have drawn together: Zn–O from 3.23 to 2.24 Å. Of the host's other atoms, these have drawn apart: Zn–O from 1.97 to 2.89 Å.", "energy_eV": {"HSE06": -4087.202}, "of_which_Kumagai_Oba_correction_eV": 3.029}, {"method": "HSE06", "charge": 3, "stable_for_fermi_levels_eV": [0.0, 0.27], "net_spin_μB": 1, "structure": "One Ag lies 0.91 Å from a 4-fold site of Zn, with 2 O at 2.00 Å and 1 N at 2.04 Å. One N lies between the sites, with 1 O at 1.21 Å and 1 Ag at 2.04 Å. A 4-fold site of O is empty, 2.45 Å from the Ag and 1.82 Å from the N. Those two atoms are 2.04 Å apart. Of the host's other atoms, these have drawn apart: Zn–O from 1.98 to 2.65 Å. Its largest moments, in μB, are 0.78 on N and 0.36 on O.", "energy_eV": {"HSE06": -4087.311}, "of_which_Kumagai_Oba_correction_eV": 1.806, "nearest_atoms": ["Ag 0.00 -0.91 -1.03", "N 0.00 0.97 -0.24", "O 0.00 1.84 -1.08", "O 1.96 -1.15 -1.40", "O -1.95 -1.15 -1.40", "Zn 0.00 2.22 1.99", "Zn -1.99 -1.22 2.00", "Zn 2.00 -1.22 2.00"], "next_state_found": {"method": "HSE06", "higher_by_eV": {"HSE06": 0.02}, "net_spin_μB": 1, "structure": "One Ag lies 0.85 Å from a 4-fold site of Zn, with 2 O at 2.02 Å, 1 N at 2.04 Å and 1 Zn at 2.68 Å. One N lies between the sites, with 1 O at 1.20 Å and 1 Ag at 2.04 Å. A 4-fold site of O is empty, 2.33 Å from the Ag and 1.65 Å from the N. Those two atoms are 2.04 Å apart. Of the host's other atoms, these have drawn apart: Zn–O from 1.97 to 2.88 Å. Its largest moments, in μB, are 0.72 on N and 0.33 on O."}}, {"method": "HSE06", "charge": 2, "stable_for_fermi_levels_eV": [0.27, 0.95], "net_spin_μB": 2, "structure": "One Ag lies 0.79 Å from a 4-fold site of Zn, with 1 N at 2.13 Å, 4 O at 2.25 to 2.82 Å and 1 Zn at 2.87 Å. One N lies 0.85 Å from a 4-fold site of O, with 1 O at 1.25 Å, 1 Zn at 2.05 Å and 1 Ag at 2.13 Å. A 4-fold site of O is empty, 1.46 Å from the Ag and 2.40 Å from the N. Those two atoms are 2.13 Å apart. Of the host's other atoms, these have drawn apart: Zn–O from 1.97 to 2.81 Å. Its largest moments, in μB, are 1.12 on N, 0.49 on O and 0.14 on Ag.", "energy_eV": {"HSE06": -4087.044}, "of_which_Kumagai_Oba_correction_eV": 0.866, "nearest_atoms": ["Ag -0.49 0.29 -0.72", "N -0.28 0.16 1.40", "O -1.23 0.72 1.96", "Zn 1.12 -0.66 2.65", "O -0.82 2.52 -0.76", "O -2.58 -0.55 -0.75", "Zn 2.71 0.71 0.09", "Zn 0.75 -2.72 0.08", "Zn 0.78 -0.45 -3.19", "O -0.87 0.51 -3.24"], "next_state_found": {"method": "HSE06", "higher_by_eV": {"HSE06": 0.07}, "net_spin_μB": 2, "structure": "One Ag lies 0.79 Å from a 4-fold site of Zn, with 2 O at 2.20 to 2.22 Å and 1 N at 2.22 Å. One N lies 0.82 Å from a 4-fold site of O, with 1 O at 1.24 Å, 1 Zn at 2.09 Å and 1 Ag at 2.22 Å. A 4-fold site of O is empty, 1.51 Å from the Ag and 2.53 Å from the N. Those two atoms are 2.22 Å apart. Of the host's other atoms, these have drawn apart: O–Zn from 1.97 to 2.79 Å. Its largest moments, in μB, are 1.12 on N, 0.53 on O and 0.10 on Ag."}}, {"method": "HSE06", "charge": 1, "stable_for_fermi_levels_eV": null, "net_spin_μB": 1, "structure": "One Ag lies 0.82 Å from a 4-fold site of Zn, with 1 N at 2.12 Å, 4 O at 2.33 to 2.71 Å and 3 Zn at 2.71 to 2.79 Å. One N lies 0.79 Å from a 4-fold site of O, with 1 O at 1.26 Å, 1 Zn at 1.99 Å and 1 Ag at 2.12 Å. A 4-fold site of O is empty, 1.27 Å from the Ag and 2.50 Å from the N. Those two atoms are 2.12 Å apart. Of the host's other atoms, these have drawn apart: Zn–O from 1.97 to 2.93 Å. Its largest moments, in μB, are 0.95 on N and 0.39 on O.", "energy_eV": {"HSE06": -4085.754}, "of_which_Kumagai_Oba_correction_eV": 0.266}, {"method": "HSE06", "charge": 0, "stable_for_fermi_levels_eV": [0.95, 1.27], "net_spin_μB": 2, "structure": "One Ag lies on a 4-fold site of Zn, with 1 N at 2.02 Å and 3 O at 2.15 to 2.25 Å. One N lies on a 4-fold site of O, with 3 Zn at 1.97 to 2.08 Å and 1 Ag at 2.02 Å. Those two atoms are 2.02 Å apart. Its largest moments, in μB, are 1.03 on N, 0.44 on Ag and 0.11 on O.", "energy_eV": {"HSE06": -4085.139}, "of_which_Kumagai_Oba_correction_eV": 0, "nearest_atoms": ["Ag 0.02 -0.09 -1.01", "N -0.02 0.09 1.01", "Zn -1.71 0.97 1.49", "Zn 1.70 0.95 1.50", "Zn 0.00 -1.93 1.50", "O 0.00 -2.07 -1.84", "O 1.77 1.04 -1.80", "O -1.77 1.03 -1.80"], "next_state_found": {"method": "HSE06", "higher_by_eV": {"HSE06": 0.12}, "net_spin_μB": 0, "structure": "One N lies on a 4-fold site of O, with 3 Zn at 1.97 to 1.98 Å and 1 Ag at 1.99 Å. One Ag lies on a 4-fold site of Zn, with 1 N at 1.99 Å and 3 O at 2.17 to 2.18 Å. Those two atoms are 1.99 Å apart."}}, {"method": "HSE06", "charge": -1, "stable_for_fermi_levels_eV": [1.27, 2.53], "net_spin_μB": 1, "structure": "One Ag lies on a 4-fold site of Zn, with 1 N at 2.14 Å and 3 O at 2.25 to 2.26 Å. One N lies on a 4-fold site of O, with 3 Zn at 1.92 Å and 1 Ag at 2.14 Å. Those two atoms are 2.14 Å apart. Its largest moments, in μB, are 0.57 on N and 0.24 on Ag.", "energy_eV": {"HSE06": -4083.864}, "of_which_Kumagai_Oba_correction_eV": 0.085, "nearest_atoms": ["Ag 0.00 0.00 -1.07", "N 0.00 0.00 1.07", "Zn 1.63 0.94 1.48", "Zn -1.63 0.94 1.48", "Zn 0.00 -1.88 1.48", "O 1.84 1.07 -1.81", "O 0.00 -2.13 -1.82", "O -1.84 1.07 -1.82"]}, {"method": "HSE06", "charge": -2, "stable_for_fermi_levels_eV": null, "net_spin_μB": 0, "structure": "One N lies 0.61 Å from a 4-fold site of O, with 4 Zn at 1.90 to 2.27 Å and 1 Ag at 2.18 Å. One Ag lies 0.40 Å from a 4-fold site of Zn, with 1 N at 2.18 Å, 3 O at 2.36 to 2.37 Å and 3 Zn at 2.92 to 2.94 Å. Those two atoms are 2.19 Å apart.", "energy_eV": {"HSE06": -4081.135}, "of_which_Kumagai_Oba_correction_eV": 0.516}], "search": {"charges_tried": [-4, -3, -2, -1, 0, 1, 2, 3, 4, 5, 6, 7, 8], "r2SCAN_relaxations_in_the_small_cell": 643, "r2SCAN_relaxations_in_the_main_cell": 88, "HSE06_relaxations": 48}, "host_crystal": {"lattice": "relaxed in r²SCAN", "primitive_cell_Å": ["3.2351 0.0000 0.0000", "-1.6176 2.8017 0.0000", "0.0000 0.0000 5.2112"], "atoms_Å": ["Zn 0.0000 1.8678 5.2096", "Zn 1.6176 0.9339 2.6040", "O 0.0000 1.8678 1.9767", "O 1.6176 0.9339 4.5823"], "static_permittivity_in_r2SCAN_xx_yy_zz": [8.8, 8.8, 9.7], "supercells": {"small": {"atoms": 72, "nearest_image_Å": 10}, "main": {"atoms": 140, "nearest_image_Å": 12.4, "matrix": [[2, 4, -1], [1, -3, -1], [-4, -3, -1]], "k_point": [0.23, -0.23, 0.25]}, "large": {"atoms": 280, "nearest_image_Å": 16}}}, "notes_on_the_results": {"notes_with_values_in_HSE06_unless_they_name_another_method": ["N_O(+3) has more of the host's atoms off their sites than at -1, so its further carriers may be held by the rearranged host as much as by the defect."]}, "run_times": ["search of many r²SCAN relaxations, four at a time, in the small cell, 15 runs (72 atoms): 413 to 2,333 s each on 16 vCPUs (AMD EPYC, Intel Xeon).", "r²SCAN relaxation, in the main cell, 94 runs: 40 to 474 s each on 8 vCPUs (AMD EPYC, Intel Xeon).", "HSE06 band edges, in the primitive cell (4 atoms): 8 s on 32 vCPUs (AMD EPYC).", "r²SCAN band edges, in the primitive cell, 2 runs (4 atoms): 5 to 10 s each on 32 vCPUs (AMD EPYC).", "HSE06 relaxation, in the main cell, 49 runs: 5 to 24 s each on one H100.", "r²SCAN relaxation, in the large cell: 57 s on 32 vCPUs (AMD EPYC).", "r²SCAN relaxation, in the large cell, 7 runs: 6 to 10 s each on one H100.", "PBE0 relaxation, in the main cell, 8 runs: 5 to 10 s each on one H100.", "PBE0 band edges, in the primitive cell (4 atoms): 7 s on 32 vCPUs (AMD EPYC)."]}